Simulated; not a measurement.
{"material": "P6₃/mmc WB₂(0001) on Pm-3n Nb₃Sn(110)", "family": "joints between two conductors", "design": {"substrate": "Nb3Sn", "film": "WB2", "fit": 1}, "method": "One abrupt interface between two stoichiometric slabs in vacuum, at 0 K, with the film strained to the substrate. Indices are on the axes of each space group's standard setting. Each crystal was relaxed beforehand in r²SCAN+rVV10 in VASP. The learned potential PET-MAD ranked its faces and endings, and with D3 chose the arrangement, and but for magnetic metals and some other magnets set the film's thinning and inner displacements and each slab's far face, which DFT holds as they are. r²SCAN+rVV10 in our DFT code (PAW, 480 eV, dipole correction) relaxed up to 6 Å on each side of the interface, and the same atoms of each slab alone, for up to three pairs of endings. The values are those of the pair with the highest work of separation less the cost of its two cuts, which is the potential's less what the bare slabs gain in DFT.", "check_against_measurements": {"summary": "The works were compared with published values for 30 pairs. The 6 pairs of solid elements, whose values rest on estimated surface energies, were 0.27 J/m² off (root mean square), but the 24 of a metal on a carbide, nitride or boride, mostly measured as liquid drops and then raised by 28% (the median by which the solid metals' calculated surface energies exceed their liquids' measured surface tensions), were 1.3 J/m² too high on average, and their differences hardly beat predicting none (1.15 against 1.26 J/m²). The work functions of 41 faces, nearly all of elements, were 0.31 eV off, and 0.11 eV too low on average. Works between other compounds, and the distance, are unchecked. About a fifth of the library was added after this comparison: most of its magnets, ordered alloys and semimetals, every crystal of over 24 atoms, and those with Pr, Nd or a noble gas.", "properties": {"work of separation": {"bar": "missed, with an error in a change of 1.18 J/m², against a bar of 0.45 and 1.44 for predicting no change", "least_change_taken_as_resolved": "1.45 J/m²"}, "contact potential": {"bar": "missed, with an error in a change of 0.41 eV, against a bar of 0.30 and 0.82 for predicting no change", "least_change_taken_as_resolved": "0.45 eV"}}}, "warnings": ["Nothing tests how far the two crystals would react in time, or whether this interface could be grown. Other faces, endings or oxygen contents can give very different values."], "substrate": {"formula": "Nb3Sn", "space_group": "Pm-3n", "lattice_lengths_A": [5.291, 5.291, 5.291], "face": "(110)", "cells_in_the_ending": 1, "outer_planes_before_relaxing": "Nb₂, Nb₂ at 0.9 Å, Nb₂ at 1.9 Å, Sn₂ at 2.8 Å", "on_the_relaxed_bare_face": "each element's outermost atom lies at a depth of 0.0 Å for Nb and 2.7 Å for Sn", "bare_work_function_eV": 3.72}, "film": {"formula": "WB2", "space_group": "P6_3/mmc", "lattice_lengths_A": [3.006, 3.006, 13.93], "face": "(0001)", "cells_in_the_ending": 1, "outer_planes_before_relaxing": "B₂, W at 1.6 Å", "on_the_relaxed_bare_face": "each element's outermost atom lies at a depth of 0.0 Å for B and 1.6 Å for W", "note": "The lattice lengths are the unstrained crystal's, and the bare levels the strained film's.", "bare_work_function_eV": 6.4}, "fit": "10 cells of WB₂(0001) on 2 of Nb₃Sn(110), with [1-100] along [001], in 79.2 Å² and 184 atoms; the film is strained by +1.6% and −0.4% in the plane and −0.2% along its normal", "values": {"work_of_separation_J_per_m2": 4.71, "shortest_distance_across_A": 2.23, "contact_potential_eV": 2.68}, "standard_errors": {"work_of_separation_J_per_m2": 0.01, "contact_potential_eV": 0.76, "shortest_distance_across_A": 0.12}, "definitions": {"work_of_separation_J_per_m2": "The energy to part the interface into two relaxed slabs, with the film still strained.", "shortest_distance_across_A": "The shortest distance between an atom of the substrate and one of the film.", "contact_potential_eV": "The film's work function less the substrate's, on the bare faces that join.", "standard_errors": "Rough allowances for tied endings, a field in a slab, charge in r²SCAN's bands or a semimetal's gap on the k-mesh. They aren't statistical, and leave out the method's own error."}, "search": ["the learned potential PET-MAD, with D3's dispersion, relaxed 48 placings of 6 pairs of endings, and has a work of separation of 5.09 J/m² for this one", "Nb₃Sn ends, before relaxing and in one cell of its face, in Nb₂, Nb₂ at 0.9 Å, Nb₂ at 1.9 Å, Sn₂ at 2.8 Å", "WB₂ ends, before relaxing and in one cell of its face, in B₂, W at 1.6 Å"], "other_endings": ["in the same DFT with WB₂ ending in W, B at 1.6 Å, B at 2.2 Å, which ranks 0.07 J/m² behind: contact potential +1.16 eV and work of separation 4.68 J/m², with a bare work function of 4.88 eV for WB₂ and W–Nb nearest across (its joined cell's furthest atom, of Nb, moved 0.93 Å)", "in the same DFT with Nb₃Sn ending in Sn, Nb₂ at 0.9 Å, Nb₂ at 1.9 Å, Nb₂ at 2.8 Å (the cut goes through a plane of Sn₂, and leaves it partly filled, with Sn) and WB₂ ending in W, B at 1.6 Å, B at 2.2 Å, which ranks 0.57 J/m² behind: contact potential +0.36 eV and work of separation 4.21 J/m², with a bare work function of 4.53 eV for Nb₃Sn, a bare work function of 4.88 eV for WB₂ and W–Nb nearest across (its joined cell's furthest atom, of Nb, moved 1.83 Å; less sure, for a rearranged joined cell)", "another pair of endings ties with the first, in this ranking or in the potential's alone, so its values could have come first"], "bonding": "shortest distance across 2.23 Å (B–Nb, the film's atom first); contacts within 1.17 times their covalent radii and 0.7 Å of both atoms' shortest: B–Nb 40.4 per nm² at 2.23–2.55 Å", "structure": {"cell_A": [[5.291, 0.0, 0.0], [0.0, 14.966, 0.0], [0.0, 0.0, 40.96]], "symbols": "Sn Sn Nb Nb Nb Nb Nb Nb Sn Sn Nb Nb Nb Nb Nb Nb Sn Sn Nb Nb Nb Nb Nb Nb Sn Sn Nb Nb Nb Nb Nb Nb Sn Sn Nb Nb Nb Nb Nb Nb Sn Sn Nb Nb Nb Nb Nb Nb Sn Sn Nb Nb Nb Nb Nb Nb Sn Sn Nb Nb Nb Nb Nb Nb W B B W B B W B B W B B W B B W B B W B B W B B W B B W B B W B B W B B W B B W B B W B B W B B W B B W B B W B B W B B W B B W B B W B B W B B W B B W B B W B B W B B W B B W B B W B B W B B W B B W B B W B B W B B W B B W B B W B B W B B", "substrate_atoms": 64, "positions_from_the_learned_potential_A": [[0.0, 14.94, 6.61], [2.64, 3.77, 6.62], [2.65, 6.64, 7.52], [5.28, 4.59, 7.52], [1.32, 1.87, 8.47], [3.97, 1.87, 8.46], [2.64, 4.75, 9.36], [5.29, 6.48, 9.36], [5.29, 3.73, 10.34], [2.65, 0.01, 10.34], [2.64, 2.82, 11.22], [5.29, 0.93, 11.22], [1.32, 5.61, 12.18], [3.97, 5.61, 12.18], [2.65, 0.94, 13.11], [0.0, 2.81, 13.11], [0.0, 0.0, 14.05], [2.65, 3.74, 14.05], [2.65, 6.55, 14.98], [0.0, 4.68, 14.98], [1.32, 1.91, 15.92], [3.97, 1.91, 15.91], [2.66, 4.65, 16.92], [0.01, 6.58, 16.95], [5.29, 3.74, 17.86], [2.64, 14.96, 17.67], [2.64, 2.77, 18.71], [5.29, 0.8, 18.55], [1.49, 5.3, 19.9], [4.13, 5.66, 19.86], [2.57, 0.61, 20.5], [5.22, 2.25, 20.55], [0.0, 7.46, 6.61], [2.64, 11.25, 6.62], [2.65, 14.13, 7.52], [5.28, 12.07, 7.52], [1.32, 9.35, 8.47], [3.97, 9.36, 8.46], [2.64, 12.23, 9.36], [5.29, 13.96, 9.36], [5.29, 11.21, 10.34], [2.65, 7.5, 10.34], [2.64, 10.3, 11.22], [5.29, 8.41, 11.22], [1.32, 13.1, 12.18], [3.97, 13.1, 12.18], [2.65, 8.42, 13.11], [0.0, 10.29, 13.11], [0.0, 7.48, 14.05], [2.65, 11.22, 14.05], [2.65, 14.03, 14.98], [0.0, 12.16, 14.98], [1.33, 9.3, 15.94], [3.96, 9.29, 15.94], [2.64, 12.18, 16.83], [5.28, 14.03, 16.83], [5.29, 11.25, 17.68], [2.64, 7.44, 17.95], [2.65, 10.41, 18.54], [5.28, 8.48, 18.72], [1.32, 13.11, 19.57], [3.96, 13.13, 19.58], [2.57, 9.09, 20.58], [5.21, 10.7, 20.51], [2.55, 6.43, 34.35], [1.65, 7.92, 32.87], [2.54, 6.43, 32.22], [1.65, 7.92, 30.62], [0.77, 6.43, 29.06], [2.53, 6.43, 29.06], [1.65, 7.92, 27.47], [2.54, 6.43, 25.94], [1.65, 7.93, 25.28], [2.55, 6.41, 23.76], [0.71, 6.4, 22.0], [1.66, 7.82, 22.19], [2.55, 9.42, 34.35], [1.65, 10.92, 32.87], [2.54, 9.42, 32.22], [1.65, 10.92, 30.62], [0.77, 9.42, 29.06], [2.53, 9.42, 29.06], [1.65, 10.92, 27.47], [2.54, 9.42, 25.92], [1.65, 10.92, 25.23], [2.54, 9.41, 23.72], [0.78, 9.31, 22.11], [1.68, 10.86, 22.05], [5.19, 7.92, 34.35], [4.3, 9.42, 32.87], [5.19, 7.92, 32.22], [4.3, 9.42, 30.62], [3.42, 7.92, 29.06], [5.18, 7.92, 29.06], [4.3, 9.42, 27.47], [5.19, 7.93, 25.92], [4.3, 9.43, 25.25], [5.2, 7.89, 23.73], [3.42, 7.83, 22.19], [4.31, 9.32, 22.13], [2.55, 12.41, 34.35], [1.65, 13.91, 32.87], [2.54, 12.41, 32.22], [1.65, 13.91, 30.62], [0.77, 12.41, 29.06], [2.53, 12.41, 29.06], [1.65, 13.91, 27.47], [2.54, 12.41, 25.87], [1.66, 13.91, 25.21], [2.55, 12.41, 23.64], [0.81, 12.41, 21.93], [1.65, 13.91, 21.95], [5.19, 10.92, 34.35], [4.3, 12.41, 32.87], [5.19, 10.92, 32.22], [4.3, 12.41, 30.62], [3.42, 10.92, 29.06], [5.18, 10.92, 29.06], [4.3, 12.41, 27.47], [5.19, 10.92, 25.9], [4.31, 12.41, 25.21], [5.19, 10.92, 23.66], [3.41, 10.86, 22.04], [4.3, 12.4, 21.96], [2.55, 0.44, 34.35], [1.65, 1.94, 32.87], [2.54, 0.44, 32.22], [1.65, 1.94, 30.62], [0.77, 0.44, 29.06], [2.53, 0.44, 29.06], [1.65, 1.94, 27.47], [2.54, 0.44, 25.89], [1.66, 1.93, 25.24], [2.55, 0.44, 23.66], [0.77, 0.49, 22.03], [1.67, 2.03, 22.11], [5.19, 13.91, 34.35], [4.3, 0.44, 32.87], [5.19, 13.91, 32.22], [4.3, 0.44, 30.62], [3.42, 13.91, 29.06], [5.18, 13.91, 29.06], [4.3, 0.44, 27.47], [5.19, 13.91, 25.87], [4.3, 0.44, 25.22], [5.2, 13.91, 23.64], [3.46, 13.9, 21.92], [4.33, 0.49, 22.05], [2.55, 3.43, 34.35], [1.65, 4.93, 32.87], [2.54, 3.43, 32.22], [1.65, 4.93, 30.62], [0.77, 3.43, 29.06], [2.53, 3.43, 29.06], [1.65, 4.93, 27.47], [2.54, 3.43, 25.92], [1.65, 4.93, 25.28], [2.55, 3.47, 23.72], [0.8, 3.56, 22.12], [1.65, 4.99, 22.19], [5.19, 1.94, 34.35], [4.3, 3.43, 32.87], [5.19, 1.94, 32.22], [4.3, 3.43, 30.62], [3.42, 1.94, 29.06], [5.18, 1.94, 29.06], [4.3, 3.43, 27.47], [5.19, 1.93, 25.92], [4.3, 3.43, 25.27], [5.19, 1.96, 23.71], [3.43, 2.05, 22.08], [4.3, 3.55, 22.14], [5.19, 4.93, 34.35], [4.3, 6.43, 32.87], [5.19, 4.93, 32.22], [4.3, 6.43, 30.62], [3.42, 4.93, 29.06], [5.18, 4.93, 29.06], [4.3, 6.43, 27.47], [5.18, 4.93, 25.94], [4.29, 6.42, 25.28], [5.19, 4.95, 23.75], [3.35, 4.98, 22.04], [4.3, 6.39, 22.15]], "relaxed_positions_A": [[0.0, 14.94, 6.61], [2.64, 3.77, 6.62], [2.65, 6.64, 7.52], [5.28, 4.59, 7.52], [1.32, 1.87, 8.47], [3.97, 1.87, 8.46], [2.64, 4.75, 9.36], [5.29, 6.48, 9.36], [5.29, 3.73, 10.34], [2.65, 0.01, 10.34], [2.64, 2.82, 11.22], [5.29, 0.93, 11.22], [1.32, 5.61, 12.18], [3.97, 5.61, 12.18], [2.65, 0.94, 13.11], [0.0, 2.81, 13.11], [0.0, 0.0, 14.05], [2.65, 3.74, 14.05], [2.65, 6.55, 14.98], [0.0, 4.68, 14.98], [1.32, 1.92, 15.92], [3.96, 1.92, 15.91], [2.63, 4.65, 16.9], [-0.01, 6.57, 16.92], [5.27, 3.74, 17.88], [2.64, 14.99, 17.7], [2.62, 2.78, 18.74], [5.28, 0.85, 18.54], [1.35, 5.52, 19.82], [3.99, 5.57, 19.83], [2.57, 0.6, 20.54], [5.22, 2.22, 20.58], [0.0, 7.46, 6.61], [2.64, 11.25, 6.62], [2.65, 14.13, 7.52], [5.28, 12.07, 7.52], [1.32, 9.35, 8.47], [3.97, 9.36, 8.46], [2.64, 12.23, 9.36], [5.29, 13.96, 9.36], [5.29, 11.21, 10.34], [2.65, 7.5, 10.34], [2.64, 10.3, 11.22], [5.29, 8.41, 11.22], [1.32, 13.1, 12.18], [3.97, 13.1, 12.18], [2.65, 8.42, 13.11], [0.0, 10.29, 13.11], [0.0, 7.48, 14.05], [2.65, 11.22, 14.05], [2.65, 14.03, 14.98], [0.0, 12.16, 14.98], [1.31, 9.3, 15.93], [3.97, 9.29, 15.94], [2.64, 12.18, 16.83], [5.29, 14.03, 16.83], [5.28, 11.23, 17.7], [2.63, 7.45, 17.92], [2.64, 10.36, 18.51], [5.27, 8.48, 18.74], [1.35, 13.08, 19.57], [4.0, 13.15, 19.57], [2.57, 9.12, 20.61], [5.21, 10.7, 20.54], [2.55, 6.42, 34.38], [1.66, 7.92, 32.9], [2.54, 6.42, 32.25], [1.66, 7.92, 30.66], [0.77, 6.42, 29.09], [2.54, 6.42, 29.09], [1.66, 7.92, 27.51], [2.55, 6.42, 25.94], [1.67, 7.92, 25.3], [2.56, 6.39, 23.78], [0.77, 6.39, 22.1], [1.67, 7.82, 22.2], [2.55, 9.41, 34.38], [1.66, 10.91, 32.9], [2.54, 9.41, 32.25], [1.66, 10.91, 30.66], [0.77, 9.41, 29.09], [2.54, 9.41, 29.09], [1.66, 10.91, 27.51], [2.55, 9.42, 25.92], [1.65, 10.91, 25.26], [2.54, 9.39, 23.74], [0.79, 9.3, 22.13], [1.69, 10.86, 22.08], [5.2, 7.91, 34.38], [4.3, 9.41, 32.9], [5.19, 7.92, 32.25], [4.3, 9.41, 30.66], [3.42, 7.92, 29.09], [5.18, 7.92, 29.09], [4.3, 9.41, 27.51], [5.19, 7.92, 25.93], [4.31, 9.43, 25.28], [5.2, 7.88, 23.75], [3.45, 7.81, 22.19], [4.33, 9.31, 22.16], [2.55, 12.4, 34.38], [1.66, 13.9, 32.9], [2.54, 12.41, 32.25], [1.66, 13.9, 30.66], [0.77, 12.41, 29.09], [2.54, 12.41, 29.09], [1.66, 13.9, 27.51], [2.55, 12.41, 25.88], [1.67, 13.91, 25.24], [2.56, 12.4, 23.66], [0.8, 12.4, 21.93], [1.64, 13.9, 21.97], [5.2, 10.91, 34.38], [4.3, 12.41, 32.9], [5.19, 10.91, 32.25], [4.3, 12.4, 30.66], [3.42, 10.91, 29.09], [5.18, 10.91, 29.09], [4.3, 12.41, 27.51], [5.2, 10.92, 25.89], [4.31, 12.4, 25.25], [5.19, 10.92, 23.68], [3.42, 10.86, 22.05], [4.29, 12.4, 21.98], [2.55, 0.43, 34.38], [1.66, 1.93, 32.9], [2.54, 0.43, 32.25], [1.66, 1.93, 30.66], [0.77, 0.43, 29.09], [2.54, 0.43, 29.09], [1.66, 1.93, 27.51], [2.55, 0.43, 25.88], [1.66, 1.91, 25.27], [2.55, 0.43, 23.68], [0.78, 0.47, 22.05], [1.69, 2.03, 22.14], [5.2, 13.9, 34.38], [4.3, 0.43, 32.9], [5.19, 13.9, 32.25], [4.3, 0.43, 30.66], [3.42, 13.9, 29.09], [5.18, 13.9, 29.09], [4.3, 0.43, 27.51], [5.2, 13.9, 25.87], [4.3, 0.44, 25.25], [5.21, 13.9, 23.66], [3.45, 13.89, 21.93], [4.34, 0.47, 22.07], [2.55, 3.43, 34.38], [1.66, 4.92, 32.9], [2.54, 3.43, 32.25], [1.66, 4.92, 30.66], [0.77, 3.43, 29.09], [2.54, 3.43, 29.09], [1.66, 4.92, 27.51], [2.55, 3.42, 25.93], [1.66, 4.92, 25.31], [2.56, 3.45, 23.74], [0.81, 3.54, 22.15], [1.69, 4.97, 22.15], [5.2, 1.93, 34.38], [4.3, 3.43, 32.9], [5.19, 1.93, 32.25], [4.3, 3.43, 30.66], [3.42, 1.93, 29.09], [5.18, 1.93, 29.09], [4.3, 3.43, 27.51], [5.2, 1.92, 25.91], [4.31, 3.42, 25.3], [5.19, 1.96, 23.73], [3.43, 2.04, 22.1], [4.31, 3.54, 22.16], [5.2, 4.92, 34.38], [4.3, 6.42, 32.9], [5.19, 4.92, 32.25], [4.3, 6.42, 30.66], [3.42, 4.92, 29.09], [5.18, 4.92, 29.09], [4.3, 6.42, 27.51], [5.2, 4.92, 25.94], [4.3, 6.41, 25.31], [5.21, 4.95, 23.77], [3.41, 4.97, 22.13], [4.33, 6.38, 22.13]], "largest_force_eV_per_A": 0.057}, "run_times": ["structure search with the learned potential PET-MAD and D3 (184 atoms): 489 s on 16 vCPUs (AMD EPYC).", "r²SCAN+rVV10 relaxation of a slab in our DFT code, 7 runs (64 to 184 atoms): 97 to 908 s each on 16 vCPUs (AMD EPYC, Intel Xeon).", "r²SCAN+rVV10 single point of a slab in our DFT code, 7 runs (64 to 184 atoms): 40 to 364 s each on 16 vCPUs (AMD EPYC, Intel Xeon)."]}